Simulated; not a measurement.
{"formula": "Bi2ZnSe4", "space_group": "C2/m", "property": "refractive index and optical absorption", "method": {"name": "r²SCAN+rVV10 by independent particles, moved to HSE06's gap, without excitons, local fields, phonons or spin–orbit coupling", "program": "dft", "known_error": "In our tests on 54 crystals with direct gaps over 1.2 eV, it missed the refractive index measured below the gap by 3% on average, while Abbe numbers were about a quarter too high, and absorption near the edge was often only half the measured."}, "notes": ["If p, d or f levels of Bi form a band edge, spin–orbit coupling mixes them, which can brighten a weak or forbidden transition, though not one that parity forbids, and can shrink the spread between polarisations.", "The onsets share the error of HSE06's gap. In our tests on 56 compounds of Tl, Pb or Bi, HSE06 without spin–orbit coupling missed the measured gap by 0.5 eV on average, and was usually too wide.", "Coordinates of k are in the reciprocal axes of the conventional cell.", "The remaining notes are on the crystal's structure and ground state.", "Without spin–orbit coupling, the gap in r²SCAN+rVV10 of a compound of Pb, Bi or Po can be far wider than the real one, as it is in PbTe and Bi₂Te₃.", "With spin–orbit coupling a gap in r²SCAN+rVV10 is usually too narrow, so it needn't be nearer the real one than the gap without."], "caution": "Some of these results are doubtful; see the notes after them.", "values": {"refractive_index_at_long_wavelengths": 3.7, "electronic_permittivity": 13.7, "refractive_index_at_589_nm": 4.9, "refractive_index_at_589_nm_by_polarisation": {"at 3° from c": 4.5, "nearly perpendicular to the bc plane": 4.88, "along b": 5.29}, "birefringence_at_long_wavelengths": 0.339, "birefringence_at_589_nm": 0.782, "abbe_number": null, "onset_of_direct_absorption_at_1_per_μm_eV": 1.67, "onset_above_band_gap_eV": 0.19, "onset_of_direct_absorption_at_10_per_μm_eV": 2.11, "direct_absorption_at_589_nm_per_μm": 9.8, "efficiency_of_an_ideal_solar_cell_0.5_μm_thick_by_direct_absorption_percent": 25.6}, "structure": {"cell": {"a": 13.294, "b": 4.125, "c": 14.887, "beta": 116.45}, "sites": [["Bi", "4i", 0.2222, 0, 0.3731], ["Bi", "4i", 0.3516, 0, 0.1385], ["Zn", "2a", 0, 0, 0], ["Zn", "2c", 0, 0, 0.5], ["Se", "4i", 0.014, 0, 0.1675], ["Se", "4i", 0.156, 0, 0.6712], ["Se", "4i", 0.335, 0, 0.9488], ["Se", "4i", 0.4005, 0, 0.5651]], "relaxed_in": "r²SCAN+rVV10", "starting_structure": "a calculated one from the Open Quantum Materials Database"}, "ground_state": {"method": "r²SCAN+rVV10", "program": "dft", "energy_above_hull_meV_per_atom": 61, "magnetic_order": "none"}, "notes_on_the_results": {"notes": ["Every transition is moved up by 0.28 eV, which makes the least direct gap 1.57 eV, as in HSE06. The band gap in HSE06 is 1.48 eV, and without phonons nothing is absorbed between the two.", "The transition across r²SCAN+rVV10's least direct gap, at a point near k = (0.74, 0, −0.02), is weak: its Kane energy 2|p|²/m is 0.80 eV, as a mean over polarisations. The first transition at that point whose mean Kane energy is 1 eV or more lies 0.61 eV higher.", "Some polarisation reaches 1 per μm at 1.59 eV, and at 1.89 eV all of them do, a spread of 0.30 eV. The first polarisation lies at 21° from a and the last along b, 90° apart.", "Up to 9 eV, the mean ε₂, smoothed by 0.1 eV, has a peak of 27 at 3.4 eV.", "Light of 589 nm lies above the direct gap, so the index there is the real part of a complex one, which we haven't tested and which can change fast with the wavelength. The mean index rises by 0.6608 from 656 to 486 nm, for an Abbe number of 5.9, which doesn't count, since the crystal absorbs at or near those wavelengths.", "Sunlight (AM1.5G) offers 29.7 mA/cm² above the band gap of 1.48 eV, of which a film 500 nm thick on a mirror, with no reflection at its front, absorbs 23.7 by direct transitions. With only the radiative loss of a perfect absorber with that gap, a film's efficiency would be 25.6%.", "Spin–orbit coupling, which is left out, narrows the least direct gap by 0.44 eV, and may move the onsets by as much. The absorption at 589 nm could then be much stronger. A solar cell's efficiency could be far from this one."]}, "run_times": {"this_property": ["HSE06 single point with band energies (14 atoms, 54 k-points, bands at 11 k-points): 34 s on 32 vCPUs (AMD EPYC).", "r²SCAN+rVV10 single point with independent-particle optics (14 atoms, 54 k-points, 173 bands, k·p interpolation between the k-points): 98 s on 4 vCPUs (AMD EPYC).", "r²SCAN+rVV10 single point with independent-particle optics (14 atoms, 54 k-points, 1 k-point for the optics, 22 empty bands): 59 s on 4 vCPUs (AMD EPYC).", "Together these used 29 vCPU-minutes."]}}